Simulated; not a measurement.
{"formula": "Pr4O4(PO4)Cl", "space_group": "Pmn2_1", "property": "relaxed structure and formation energy", "method": {"name": "r²SCAN", "program": "our DFT code", "known_error": "On compounds of trivalent lanthanides with 4f in the core in our tests, it missed measured volumes by 1.5% and five formation enthalpies by 0.1 eV per atom on average. Its competing phases and elements may have used any of our builds. Put on one zero, their energies agreed within 0.13 meV per atom in nine of ten, but about one magnetic run in fifty ended in another state."}, "notes": ["A learned potential took the relaxation's first steps, and DFT finished it. No distortion of lower symmetry was looked for, except any that an order of spins or orbitals brings, so the crystal may be unstable against one.", "The hull is built from a list of measured and predicted phases of these elements, in the same method. Most of those were relaxed by a learned potential and then loosely by DFT, which in a few left the potential's cell as it was.", "A label such as Pr1 counts that element's sites, in the structure's order.", "Our list of phases has no other structure of this formula, so none was compared.", "Pr is calculated as trivalent, with its 4f electrons held in the core, so their moment and levels are left out. Its PAW file is pslibrary's, regenerated with an added f projector that was set by agreement with VASP.", "Holding 4f in the core leaves false steps in formation energy from one lanthanide to the next. In our tests against measurement, and relative to La₂O₃, the sesquioxides in plain r²SCAN are bound too weakly by 0.4 eV for each Pr, 0.25 for Nd and 0.1 for Sm, and too strongly by up to 0.1 for Tb to Er and 0.2 for Tm. Gd's and Lu's, with 4f in the valence, are 0.15 and 0.2 too weak on that scale. The steps are smaller in alloys. The energy above the hull mostly cancels these steps. A frozen 4f shell overstates the lanthanides' contraction. In our r²SCAN tests against measured cells, insulators' volumes were typically 2% too large with Pr or Nd and 1 to 2% too small with Dy to Tm, against 0.5% too large with Y, La or Lu. Pr's filled 4f level can really lie above the anions' bands, and narrow the gap greatly. Pr₂O₃'s measured optical gap is 3.9 eV (quoted by Boust et al., arXiv:2110.00400), while in our test HSE06 gave 5.3 with Pr's 4f shell frozen.", "The gap in r²SCAN is usually too narrow, unless a real 4f level lies inside it."], "caution": "Some of these results are doubtful; see the notes after them.", "values": {"formation_energy_eV_per_atom": -3.377, "energy_above_hull_meV_per_atom": 2, "band_gap_eV": 5.13, "gap_is_direct": false, "least_direct_gap_eV": 5.17, "density_g_per_cm3": 5.58, "volume_Å3_per_atom": 16.11, "magnetic_order_without_4f_moments": "none", "dimensions_of_bonding": 3, "is_polar": true, "nearest_neighbours_Å": {"P–O": 1.54, "Pr–O": 2.35, "O–Cl": 2.99}, "neighbours": {"Pr1": "6 O at 2.35 to 2.64 Å and 1 Cl at 3.19 Å [1 more O at 3.48 Å]", "Pr2": "6 O at 2.37 to 2.60 Å, 2 Cl at 3.60 and 3.74 Å and 4 Pr (2 at 3.67, 1 at 3.68 and 1 at 3.72 Å) [2 more O at 3.22 to 3.63 Å]", "P": "4 O (3 at 1.54 and 1 at 1.55 Å)", "O1, O2 and O3": "1 P at 1.54 to 1.55 Å and 2 Pr at 2.49 to 2.64 Å", "O4 and O5": "4 Pr at 2.35 to 2.41 Å", "Cl": "1 O at 2.99 Å and 6 Pr (2 at 3.19, 2 at 3.60 and 2 at 3.74 Å)"}, "shortest_distances_of_other_pairs_Å": {"Pr–P": 3.53}, "lowest_mixture_of_other_formulas": [{"formula": "PrPO4", "space_group": "P2_1/c", "share_of_atoms": 0.429, "formation_energy_eV_per_atom": -3.246, "structure_is_from": "the Materials Project"}, {"formula": "Pr2O3", "space_group": "Ia-3", "share_of_atoms": 0.357, "formation_energy_eV_per_atom": -3.548, "structure_is_from": "the Materials Project"}, {"formula": "PrOCl", "space_group": "P4/nmm", "share_of_atoms": 0.214, "formation_energy_eV_per_atom": -3.365, "structure_is_from": "the Materials Project"}], "energy_above_that_mixture_meV_per_atom": 2}, "measured": ["Measured: volume 15.92 Å³/atom (293 K, diffraction)."], "structure": {"cell": {"a": 13.161, "b": 5.824, "c": 5.885}, "sites": [["Pr", "4b", 0.1599, 0.0116, 0], ["Pr", "4b", 0.1668, 0.4927, 0.4717], ["P", "2a", 0, 0.5271, 0.9393], ["O", "2a", 0, 0.4392, 0.69], ["O", "2a", 0, 0.7919, 0.9326], ["O", "4b", 0.0944, 0.4359, 0.064], ["O", "4b", 0.2335, 0.7548, 0.7406], ["O", "4b", 0.2531, 0.7589, 0.2329], ["Cl", "2a", 0, -0.0221, 0.4057]], "relaxed_in": "r²SCAN", "before_relaxation": {"source": "a calculated one from the Materials Project", "space_group": "Pmn2_1", "cell": {"a": 13.175, "b": 5.927, "c": 5.887}, "sites": [["Pr", "4b", 0.1617, 0.0174, 0], ["Pr", "4b", 0.168, 0.4864, 0.4708], ["P", "2a", 0, 0.5405, 0.9434], ["O", "2a", 0, 0.5003, 0.6809], ["O", "2a", 0, 0.8014, 0.9825], ["O", "4b", 0.0951, 0.433, 0.0531], ["O", "4b", 0.2314, 0.7579, 0.7376], ["O", "4b", 0.2497, 0.7571, 0.2315], ["Cl", "2a", 0, 0.0562, 0.4305]]}}, "notes_on_the_results": {"notes": ["The crystal's relaxation moved far from the starting structure.", "Through its 6 O and 1 Cl, Pr1 shares a face with 1 Pr, edges with 6 Pr, and corners with 4 Pr and 2 P. Through its 6 O and 2 Cl, Pr2 shares faces with 2 Pr, edges with 5 Pr, and corners with 8 Pr and 2 P. Through its 4 O, P shares corners with 8 Pr.", "The formation energy is relative to double hcp Pr, black P (measured enthalpies usually start from red P or else from white P, which lies higher), O₂ molecules and Cl₂ molecules.", "No moments survive from a start with parallel spins.", "The band gap is indirect, from a point near k = (0.33, 0.5, 0) to Γ. The least direct gap lies at the zone-boundary point k = (0, 0.5, 0). Here k is in the reciprocal axes of the conventional cell."]}, "run_times": {"relaxation_and_ground_state": ["The learned potential PET-OMat, first guess at the structure, which DFT may not use (28 atoms): 11 s on 4 vCPUs (Intel Xeon).", "Our DFT code, r²SCAN single point (28 atoms, 24 k-points, spin-polarised): 59 s on 4 vCPUs (AMD EPYC).", "Our DFT code, r²SCAN single point (28 atoms, 100 k-points): 21 s on 16 vCPUs (AMD EPYC).", "Our DFT code, r²SCAN relaxation (28 atoms, 24 k-points, 8 steps): 25 s on 16 vCPUs (AMD EPYC).", "Our DFT code, r²SCAN single point with band energies, 2 runs (28 atoms, 24 k-points): 18 s (bands at 17 k-points) and 28 s (bands at 57 k-points) on 16 vCPUs (AMD EPYC).", "Together these used 29 vCPU-minutes."]}}